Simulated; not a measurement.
{"formula": "Ca2CrAsO6", "space_group": "P2_1/m", "property": "relaxed structure and formation energy", "method": {"name": "r²SCAN+U (U = 1 eV on Cr)", "program": "dft", "known_error": "On oxides and halides with a U in our tests, it missed measured formation enthalpies by 0.03 eV per atom and volumes by 1% on average. Its competing phases and elements may have used any of our builds. Put on one zero, their energies agreed within 0.13 meV per atom in nine of ten, but about one magnetic run in fifty ended in another state."}, "notes": ["A learned potential took the relaxation's first steps, and DFT finished it. No distortion of lower symmetry was looked for, except any that an order of spins or orbitals brings, so the crystal may be unstable against one.", "The hull is built from a list of measured and predicted phases of these elements, in the same method. Most of those were relaxed by a learned potential and then loosely by DFT, which in a few left the potential's cell as it was.", "The energies of the metals with a U, and of O₂, F₂ and Cl₂, each have a shift that is fitted to measured formation enthalpies.", "A label such as Ca1 counts that element's sites, in the structure's order.", "The formation energy is relative to fcc Ca, Cr's fitted energy, black As (not its usual form) and O₂'s fitted energy.", "Our list of phases has no other structure of this formula, so none was compared.", "In our tests on oxides, the gap in r²SCAN with a U missed measured ones by 0.5 eV on average, and was about as often too wide as too narrow.", "r²SCAN+U can choose the wrong magnetic order, or give one to a crystal that really has none."], "structure": {"cell": {"a": 5.267, "b": 7.567, "c": 5.312, "beta": 90.02}, "sites": [["Ca", "2e", 0.0127, 0.25, 0.4541], ["Ca", "2e", 0.5003, 0.25, 0.9637], ["Cr", "2a", 0, 0, 0], ["As", "2d", 0.5, 0, 0.5], ["O", "2e", 0.5788, 0.25, 0.5156], ["O", "2e", 0.9373, 0.25, 0.0132], ["O", "4f", 0.2233, 0.0368, 0.6945], ["O", "4f", 0.3082, 0.0366, 0.2222]], "relaxed_in": "r²SCAN+U (U = 1 eV on Cr)", "before_relaxation": {"source": "a guess, made by putting other elements into a known structure and scaling its cell", "space_group": "P2_1/m", "cell": {"a": 5.253, "b": 7.553, "c": 5.397, "beta": 90.01}, "sites": [["Ca", "2e", 0.0157, 0.25, 0.4348], ["Ca", "2e", 0.4959, 0.25, 0.9593], ["Cr", "2a", 0, 0, 0], ["As", "2d", 0.5, 0, 0.5], ["O", "2e", 0.5974, 0.25, 0.53], ["O", "2e", 0.9143, 0.25, 0.0283], ["O", "4f", 0.2052, 0.0482, 0.6974], ["O", "4f", 0.3043, 0.0488, 0.2077]]}}, "values": {"formation_energy_eV_per_atom": -2.522, "energy_above_hull_meV_per_atom": 108, "band_gap_eV": 1.71, "gap_is_direct": false, "least_direct_gap_eV": 1.91, "density_g_per_cm3": 4.75, "volume_Å3_per_atom": 10.59, "magnetic_order": "antiferromagnetic", "kind_of_order_is_decided_in_this_method": true, "net_moment_μB_per_formula_unit": 0.0, "dimensions_of_bonding": 3, "is_polar": false, "nearest_neighbours_Å": {"As–O": 1.81, "Cr–O": 1.92, "Ca–O": 2.31}, "neighbours": {"Ca1 and Ca2": "10 O (8 at 2.31 to 2.62 and 2 at 2.96 to 3.00 Å) [2 more O at 3.18 to 3.24 Å]", "Cr": "6 O (2 at 1.92, 2 at 2.02 and 2 at 2.03 Å) [CrO₆ octahedron]", "As": "6 O (4 at 1.81 and 2 at 1.94 Å) [AsO₆ octahedron]", "O1": "2 As at 1.94 Å (155° apart) and 4 Ca (2 at 2.31 to 2.42 and 2 at 2.96 to 3.00 Å)", "O2": "2 Cr at 1.92 Å (160° apart) and 4 Ca (2 at 2.32 to 2.38 and 2 at 2.98 to 3.00 Å)", "O3 and O4": "1 As at 1.81 Å, 1 Cr at 2.02 to 2.03 Å (As–O–Cr 154 to 155°) and 3 Ca at 2.34 to 2.62 Å"}, "shortest_distances_of_other_pairs_Å": {"Ca–Cr": 3.07, "Ca–As": 3.11, "Ca–Ca": 3.66, "Cr–Cr": 3.78}, "lowest_mixture_of_other_formulas": [{"formula": "Ca3(AsO4)2", "space_group": "R3", "share_of_atoms": 0.65, "formation_energy_eV_per_atom": -2.587, "structure_is_from": "the Materials Project"}, {"formula": "CaCr2O4", "space_group": "Pnma", "share_of_atoms": 0.35, "formation_energy_eV_per_atom": -2.708, "structure_is_from": "the Materials Project"}], "energy_above_that_mixture_meV_per_atom": 108}, "notes_on_the_results": {"notes": ["Through its 10 O, each Ca shares faces with 2 Ca, 2 Cr and 2 As, edges with 4 Ca, 2 Cr and 2 As, and corners with 8 Ca. Through its 6 O, Cr shares faces with 4 Ca, edges with 4 Ca, and corners with 2 Cr (Cr–O–Cr 160°) and 4 As. Through its 6 O, As shares faces with 4 Ca, edges with 4 Ca, and corners with 4 Cr and 2 As (As–O–As 155°).", "Occupations of the d shells' natural orbitals, out of 1 for each spin, with U = 1 eV on Cr: Cr, majority 0.98 × 3, 0.31, 0.27 and minority 0.25, 0.21, 0.13, 0.12, 0.09.", "The band gap is indirect, from the zone-boundary point k = (0, 0.5, 0) to the zone-boundary point k = (0.5, 0, −0.5). The least direct gap lies at the zone-boundary point k = (0.5, 0, −0.5). Here k is in the reciprocal axes of the conventional cell."]}, "run_times": {"relaxation_and_ground_state": ["The learned potential PET-OMat, first guess at the structure, which DFT may not use (20 atoms): 12 s on 4 vCPUs (AMD EPYC).", "r²SCAN+U single point, 7 runs (20 atoms): from 14 s (54 k-points, light settings) to 24 s (64 k-points, spin-polarised, light settings) on 4 vCPUs (AMD EPYC), summing to 2.2 min.", "r²SCAN+U single point, 17 runs (spin-polarised): from 9 s (20 atoms, 54 k-points, light settings) to 37 s (20 atoms, 200 k-points) on 16 vCPUs (AMD EPYC), summing to 4.6 min.", "r²SCAN+U relaxation, 2 runs (20 atoms, 54 k-points, spin-polarised): 16 s (5 steps) and 20 s (6 steps) on 16 vCPUs (AMD EPYC).", "r²SCAN+U single point with band energies, 3 runs (20 atoms, 200 k-points, spin-polarised): from 28 s (bands at 30 k-points) to 60 s (bands at 153 k-points) on 16 vCPUs (AMD EPYC), summing to 2.0 min.", "Together these used 2.1 vCPU-hours."]}}